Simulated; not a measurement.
{"formula": "TlCe2CuS4", "space_group": "Cmcm", "property": "orbital make-up of the electronic states", "method": {"name": "r²SCAN, with Löwdin's projections of the states", "program": "our DFT code", "known_error": "In our tests on 61 crystals, our DFT code and VASP agreed within 0.05 eV on a centre and 1 point on a share nine times in ten, but another choice of orbitals often changes a share by 10 to 60% of itself, and typically moves a centre by 0.1 eV, or by 0.3 for an early metal's d and 0.7 for a metal's p."}, "notes": ["Our DFT code projects the states on free atoms' orbitals, made orthogonal by Löwdin's method, and our own script averages over energy, so counts and shares are approximate.", "A shell's centre is the mean energy of the middle 80% of its filled states, over all its element's atoms, and its marks are the means around their 10% and 90% points. Its count includes its share of the bonds, so a formally empty shell has one too.", "Energies are from the valence-band top, and states are counted down to −12 eV, or −17 for Tl 6s, Tl 6p, Ce 5d and S 3p. A shell may have gaps between its marks, so its centre is a mean and needn't be a level. Weight in a distant band can pull a mark far out, and the centre too.", "The shares of the highest filled and the lowest empty state are means over any states that are degenerate with them. Those within 0.3 eV can differ, since a flatter band nearby can outweigh that state.", "The rest of the states lies in shells that aren't named, such as most elements' outer s, or in no orbital, as between the atoms. Most metals' empty p shells aren't projected on, so their neighbours' counts and shares take in part of that weight.", "The d shell of Ce is wide enough to take in part of the neighbours' states, so its weight in the filled states can be too high.", "These states are calculated without spin–orbit coupling, which would split Ce 4f and Tl 6p.", "The remaining notes are on the crystal's structure and ground state.", "r²SCAN leaves the 4f electron of trivalent Ce at the Fermi level, which can make an insulator a metal. A partly filled 4f shell has several states in r²SCAN, and a calculation can end in one that is up to 0.1 eV per atom above the lowest.", "Beside the open 4f shell of trivalent Ce, Eu or Yb, the gap in r²SCAN usually opens at the 4f levels, and was 4 to 8 times too narrow in our tests on five oxides.", "r²SCAN can choose the wrong magnetic order, or give one to a crystal that really has none."], "caution": "The crystal's structure or ground state is in some doubt; see the notes after the results.", "values": {"filled_shells": {"Tl 6s": {"electrons_per_atom": 1.9, "centre_eV": -5.35, "lower_mark_eV": -6.5, "upper_mark_eV": -2.7}, "Tl 6p": {"electrons_per_atom": 0.8, "centre_eV": null, "lower_mark_eV": null, "upper_mark_eV": -2.3}, "Ce 5d": {"electrons_per_atom": 1.8, "centre_eV": null, "lower_mark_eV": null, "upper_mark_eV": -2.1}, "Ce 4f": {"electrons_per_atom": 1.2, "centre_eV": -0.28, "lower_mark_eV": -2.5, "upper_mark_eV": 0.0}, "Cu 3d": {"electrons_per_atom": 9.7, "centre_eV": -2.53, "lower_mark_eV": -4.2, "upper_mark_eV": -1.4}, "S 3p": {"electrons_per_atom": 4.7, "centre_eV": -3.48, "lower_mark_eV": -5.0, "upper_mark_eV": -1.8}}, "shares_within_0.3_eV_of_the_valence_band_top_percent": {"Ce 4f": 98}, "shares_within_0.3_eV_of_the_conduction_band_bottom_percent": {"Ce 5d": 58, "Ce 4f": 31, "S 3p": 4, "Tl 6p": 1, "Cu 3d": 1, "the rest": 4}, "shares_of_the_highest_filled_state_percent": {"Ce 4f": 99}, "shares_of_the_lowest_empty_state_percent": {"Ce 5d": 69, "Ce 4f": 19, "Tl 6p": 4, "S 3p": 3, "Cu 3d": 1, "the rest": 5}}, "structure": {"cell": {"a": 4.108, "b": 14.073, "c": 14.039}, "sites": [["Tl", "4c", 0, 0.1039, 0.25], ["Ce", "8f", 0, 0.3657, 0.0607], ["Cu", "4c", 0, 0.8342, 0.25], ["S", "4a", 0, 0, 0], ["S", "4c", 0, 0.4245, 0.25], ["S", "8f", 0, 0.2612, 0.615]], "relaxed_in": "r²SCAN", "starting_structure": "a calculated one from the Alexandria database"}, "ground_state": {"method": "r²SCAN", "program": "our DFT code", "energy_above_hull_meV_per_atom": 1, "magnetic_order": "antiferromagnetic", "kind_of_order_is_decided_in_this_method": false}, "notes_on_the_results": {"notes": ["Part of Tl 6p lies far down, among the s bands, which pull its lower mark down to −13.1 eV, and can pull its centre too, which comes out at −5.05 eV, so neither is given as a value.", "Part of Ce 5d lies far down, among the s bands, which pull its lower mark down to −12.6 eV, and can pull its centre too, which comes out at −4.60 eV, so neither is given as a value.", "The remaining notes are on the crystal's structure and ground state.", "The magnetic order is undecided, since the lowest states are too close to rank with confidence.", "The gap depends on the order: in r²SCAN and on the same k-points, another state, with a net moment of 2.0 μB per formula unit, has a gap that is 0.13 eV narrower.", "The ground state's band edges weren't searched for again with spin–orbit coupling, so its gap with that may be too wide."]}, "run_times": {"this_property": ["Our DFT code, r²SCAN single point with density of states (32 atoms, 48 k-points, 224-point k-mesh for the density of states, spin-polarised): 12 min on 16 vCPUs (Intel Xeon)."]}}